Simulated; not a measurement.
{"formula": "HfPtSn", "space_group": "F-43m", "property": "relaxed structure and ground state", "method": {"name": "r²SCAN+D3", "program": "dft", "in_general": "The crystal is relaxed with density functional theory in a plane-wave PAW code, using r²SCAN+D3, with spin. That is r²SCAN, a meta-GGA functional, with the D3(BJ) correction for dispersion forces. DFT starts from a learned potential's guess (PET-MAD or PET-OMat) where that lies near the starting structure, and from the starting structure too where the guess goes far. A few collinear magnetic orders are tried wherever a moment survives, and the relaxation keeps the starting symmetry unless such an order lowers it. All this is at 0 K, for perfectly ordered crystals, without zero-point energy, spin–orbit coupling or a Hubbard U. D3 adds an attraction between pairs of atoms, whose strength goes by their elements and their numbers of neighbours. It is used with Becke–Johnson damping and without its three-body term. D4 has one, but its pair terms differ too, since they depend on charges and have other fitted numbers. In the binding between layers, chains or molecules, that difference outweighed the triples in about half of 38 crystals that we compared. For some elements the pairs' strength can change abruptly with the number of neighbours, which put steps of up to 75 meV per atom in the energies of their measured crystals as we scaled the cells. Such steps turned up with Cr, Mn, Fe, Co, Ni, Ge, Mo, Tc, Ru, Pd, In, Sn, W, Re, Tl and Pb, though seldom with some of them."}, "notes": ["The dispersion term of r²SCAN+D3 can change abruptly with an atom's number of neighbours. As we scaled measured crystals' cells, this put steps of up to 6 meV per atom in the energies of some with Sn. We didn't check this crystal or its elements' references for such a step. One could make its cell and energy wrong."], "structure": {"cell": {"a": 6.319}, "sites": [["Hf", "4a", 0, 0, 0], ["Pt", "4c", 0.25, 0.25, 0.25], ["Sn", "4b", 0.5, 0.5, 0.5]], "relaxed_in": "r²SCAN+D3", "starting_structure": "a calculated one from the Open Quantum Materials Database", "before_relaxation": {"space_group": "F-43m", "cell": {"a": 6.37}, "sites": [["Hf", "4a", 0, 0, 0], ["Pt", "4c", 0.25, 0.25, 0.25], ["Sn", "4b", 0.5, 0.5, 0.5]]}}, "values": {"volume_Å3_per_atom": 21.03, "density_g_per_cm3": 12.96, "formation_energy_eV_per_atom": -1.086, "band_gap_eV": 1.07, "least_direct_gap_eV": 2.19, "magnetic_order": "none"}, "notes_on_the_results": {"notes": ["Relaxed HfPtSn: space group F-43m, 3 atoms in the primitive cell, 21.03 Å³ per atom, 12.96 g/cm³", "Neighbours: Hf has 4 Pt at 2.74 Å and 6 Sn at 3.16 Å. Pt has 4 Hf at 2.74 Å and 4 Sn at 2.74 Å. Sn has 4 Pt at 2.74 Å and 6 Hf at 3.16 Å.", "Formation energy: −1.086 eV per atom, from hcp Hf (space group P6_3/mmc), fcc Pt (space group Fm-3m) and grey Sn (space group Fd-3m).", "Magnetism: no moments survive from a start with parallel spins.", "Band gap (r²SCAN+D3): 1.07 eV, indirect, from Γ to X. The least direct gap is 2.19 eV, at X."]}, "run_times": {"this_calculation": ["The learned potential PET-MAD, first guess at the structure, which DFT may not use (3 atoms): 14 s on 4 vCPUs (AMD EPYC).", "r²SCAN+D3 single point, 2 runs (3 atoms): 5 s (5×5×5 k-mesh, spin-polarised) and 5 s (9×9×9 k-mesh) on 4 vCPUs (AMD EPYC).", "r²SCAN+D3 relaxation (3 atoms, 5×5×5 k-mesh, 4 steps): 5 s on 4 vCPUs (AMD EPYC).", "r²SCAN+D3 single point with band energies, 3 runs (3 atoms, 5×5×5 k-mesh): from 4 s (bands at 12 k-points) to 5 s (bands at 48 k-points) on 4 vCPUs (AMD EPYC), summing to 13 s.", "s-dftd3, D3 dispersion energies at several volumes (3 atoms): 1 s on 4 vCPUs (AMD EPYC).", "Together these used 2.9 vCPU-minutes."]}}